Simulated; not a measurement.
{"formula": "ZnC2S2O6F6", "space_group": "R-3", "property": "lattice thermal conductivity", "of": {"temperature_K": 600}, "method": {"name": "the phonons' Boltzmann equation with three-phonon, four-phonon and isotope scattering, and wave-like tunnelling between branches, on forces from r²SCAN+rVV10", "program": "The DFT code, phono3py 4.13 and FourPhonon 1.3, with our own scripts for the force constants", "known_error": "In our tests near 300 K, some in PBEsol, crystals that were too anharmonic for this method or had imaginary modes came out at 0.3 to 4 times the measured value."}, "notes": ["The crystal is taken as perfectly ordered, and any mixing of its elements on one kind of site, as in a solid solution, would usually lower the conductivity, and greatly if their masses differ widely.", "Wavevectors q are in the reciprocal axes of the conventional cell.", "The remaining notes are on the crystal's structure and ground state.", "The gap in r²SCAN+rVV10 is typically 20 to 30% too narrow, by our tests."], "caution": "Some of these results are doubtful; see the notes after them.", "structure": {"cell": {"a": 4.868, "c": 30.664}, "sites": [["Zn", "3a", 0, 0, 0], ["C", "6c", 0, 0, 0.2212], ["S", "6c", 0, 0, 0.2814], ["O", "18f", 0.0311, 0.39, 0.3738], ["F", "18f", 0.0212, 0.2675, 0.2068]], "relaxed_in": "r²SCAN+rVV10", "starting_structure": "a calculated one from the Materials Cloud three-dimensional crystals database, as copied in the data set Massive Atomic Diversity"}, "values": {"conductivity_W_per_m_K": null}, "ground_state": {"method": "r²SCAN+rVV10", "program": "dft", "energy_above_hull_meV_per_atom": 127, "magnetic_order": "none"}, "notes_on_the_results": {"notes": ["The conductivity isn't settled, since the calculation gives its phonons a mean width of 28.3% of their frequencies, counting none as over 100%, which is too wide for the method, whose limit is 8%. That width may be the method's error, since the crystal has stiff bonds, with phonons up to 1309 cm⁻¹, and where such bonds swing, as in a molecular ion, this method can overstate four-phonon scattering. Without four-phonon scattering, whose calculated rates are unsure once they are so high, the mean width would be 4.5%. The fitted force constants give no imaginary phonon.", "Much of the heat would pass by tunnelling between modes, which this method overestimates in a crystal of weakly bound layers, chains or molecules. The solution itself came to 1.56 W/(m K), as a mean over directions. That and the figures below may be far off, and count as no values. In our tests, crystals that were too anharmonic mostly came out at 0.4 to 0.9 times their measured conductivities, but CuI at 4 times. The force constants were fitted to the forces in 82 randomly displaced supercells, with Born charges found by perturbation theory with r²SCAN.", "By direction, the solution came to 1.97 W/(m K) in the plane of a and b, and 0.74 along c. The lowest isn't settled, since much of it is tunnelling between modes, which this method overestimates across weakly bound layers or chains.", "The heat capacity is 2.83 MJ/(m³ K). In displacements as large as classical thermal motion's, the cubic forces are 19% of the harmonic ones. The strongest bonds set that figure, which says little of a loosely held atom. Over all the modes, most of which carry little heat, the phonons' widths are on average 28.3% of their frequencies, and would be 4.5% without four-phonon scattering. Four-phonon collisions make 58% of the scattering of those that carry the heat.", "Half of the heat is carried by phonons below 134 cm⁻¹, and nine tenths below 1035, in a spectrum that reaches 1309 and whose widest gap runs from 768 to 1012. Half is carried by free paths of over 0.43 nm, in modes that hold 3.6% of the heat capacity. Half is carried by phonons that are faster than 1.6 km/s, and half by those that live longer than 0.30 ps. These medians follow whichever modes still carry the heat, so more scattering can raise them.", "By frequency, in steps of 200 cm⁻¹ from zero, the shares of the heat are 71, 9, 1, 8, 0, 4 and 7%. By branch, counted from the lowest at each wavevector, the first 6 carry 9, 14, 7, 1, 0 and 0%, and the other 45 together 69%.", "These are the 8 modes with the largest shares of the heat on this mesh of 441 wavevectors, each with its number of equivalent wavevectors, its frequency, speed and lifetime, and their joint share: branch 2 at q = (1/7, 0, 0), ×6, 27 cm⁻¹, 2.0 km/s, 1.1 ps, 2.4%; branch 2 at q = (0, 1/7, 1/3), ×6, 29 cm⁻¹, 2.0 km/s, 1.1 ps, 2.2%; branch 2 at q = (1/7, 0, 1/3), ×6, 28 cm⁻¹, 2.0 km/s, 1.0 ps, 2.0%; branch 3 at q = (0, 0, 1/3), ×2, 13 cm⁻¹, 3.5 km/s, 3.8 ps, 1.9%; branch 1 at q = (1/7, 0, 0), ×6, 18 cm⁻¹, 2.0 km/s, 0.64 ps, 1.4%; branch 2 at q = (1/7, 0, 2/3), ×6, 30 cm⁻¹, 2.0 km/s, 0.80 ps, 1.2%; branch 2 at q = (0, 0, 1/3), ×2, 6 cm⁻¹, 1.6 km/s, 11 ps, 1.1%; branch 1 at q = (0, 0, 1/3), ×2, 6 cm⁻¹, 1.6 km/s, 11 ps, 1.1%. The modes nearest Γ also stand for the longer waves that the mesh misses, so their shares, and those of the lowest frequencies, depend on the mesh. The four-phonon rates are sampled at random, so the lifetime and share of a mode that is scattered mostly that way can be far off.", "It would be 30% higher without four-phonon scattering, the same with one isotope of each element, and the same by relaxation times, which treat every collision as resisting the flow. Tunnelling between modes gives 93% of it, or 1.4 W/(m K), which is left out of the shares of the heat above. In grains of 100 nm, whose walls scatter every phonon, it is 1.56 W/(m K), or 100% as much. Of the heat in those grains, tunnelling aside, half is carried below 134 cm⁻¹ and nine tenths below 1035, and the lowest three branches carry 30%. Tunnelling isn't calculated again for the mean values without four-phonon scattering, with one isotope of each element and in grains, but is held at 1.4 W/(m K).", "By the fitted force constants, the lowest optical mode at Γ is 58 cm⁻¹, moving the atoms mostly perpendicular to c, with 82% of its kinetic energy on F and 10% on C; and the lowest mode of the waves that double the cell, at q = (0, 0, 3/2), is 19 cm⁻¹, moving the atoms mostly perpendicular to c, with 32% of its kinetic energy on O, 21% on F, 21% on Zn and 20% on S. Under 40 cm⁻¹ the fit can be off by tens of cm⁻¹, and can hide a weak instability.", "At 600 K its phonons are strongly damped. Heat then also shifts their frequencies, which is left out, and can change the value by a third or more. The widths and the four-phonon share may be too high, and the conductivity too low, since the crystal has stiff bonds, with phonons up to 1309 cm⁻¹, and where such bonds swing, as in a molecular ion, this method can overstate four-phonon scattering.", "In its harmonic spectrum, by frozen waves, a mode at Γ or on the zone's boundary is too soft, beside the calculation's noise, to be sure of its frequency or that it's real."]}, "run_times": {"this_property": ["Drawing of randomly displaced supercells: 2 s on 4 vCPUs (AMD EPYC).", "r²SCAN+rVV10 single point, 84 runs: from 7 s (85 atoms, 2 k-points) to 31 s (85 atoms, 6 k-points) on 16 vCPUs, summing to 16 min.", "r²SCAN+rVV10 single point, 2 runs (51 atoms, 3 k-points): 14 to 16 s each on 4 vCPUs (AMD EPYC).", "r²SCAN DFPT permittivity and Born charges with their ground state (17 atoms, 49 k-points, further k-points of its own for the field's response): 10 s on 16 vCPUs (AMD EPYC).", "phono3py and FourPhonon, phonon Boltzmann transport with three-phonon scattering and randomly sampled four-phonon processes, after a fit of force constants to given forces (17 atoms, 441 three-phonon q-points): 5.1 min on 16 vCPUs (AMD EPYC).", "Together these used 5.7 vCPU-hours."]}}